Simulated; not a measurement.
{"formula": "Cu2BeSiSe4", "space_group": "I-42m", "property": "Pockels effect", "method": {"name": "r²SCAN perturbation theory for χ⁽²⁾, the Raman tensors, the Born charges and the vibrations at Γ, in a clamped cell at 0 K and at low optical frequency", "program": "The DFT code for χ⁽²⁾, the Raman tensors and the refractive indices for the vibrations, the Born charges and the clamped permittivity for the crystal's structure, with our own scripts for combining those by Veithen, Gonze and Ghosez's formula", "known_error": "In our tests on three crystals whose gaps in r²SCAN are under 1.5 eV, CdSe's r was 0.9 times the measured one, GaAs's 1.4 times, and CuCl's had the wrong sign."}, "notes": ["r is in Voigt's notation, with x, y and z along a, b and c. Symmetry gives the entries that aren't listed, and all change sign in the inverted crystal.", "Each largest value is over all polarisations of the light and directions of the field. The field's sense, which isn't given, is the one that makes r positive, and its parts' signs follow that.", "A field E changes the refractive index n by −n³rE/2.", "Copper's filled 3d levels lie too high in r²SCAN, which often makes the gap far too narrow, so the electrons' response may be several times too large.", "The remaining notes are on the crystal's structure and ground state.", "Another structure of this formula, one from our own calculations in space group I-4, lies 34 meV per atom below the crystal.", "r²SCAN puts Cu's and Ag's filled d levels too high, so such a compound's gap is typically 0.6 to 1.1 eV too narrow, and can close."], "values": {"largest_r_pm_per_V": 0.32, "largest_n3r_pm_per_V": 7.3, "largest_n3r_over_the_permittivity_along_the_field_pm_per_V": 0.73, "of_the_largest_r": {"light_polarised": "at θ = 47° from z and φ = 45° from x", "field": "at θ = 74° from z and φ = 45° from x", "electrons_part_pm_per_V": 0.08, "ions_part_pm_per_V": 0.24, "clamped_permittivity_along_the_field": 9.97, "vibrations_that_give_most": [{"frequency_cm-1": 359, "part_pm_per_V": 0.64, "kinetic_energy": "58% on Si, 22% on Be and 19% on Se"}, {"frequency_cm-1": 198, "part_pm_per_V": -0.49, "kinetic_energy": "61% on Se and 38% on Cu"}, {"frequency_cm-1": 423, "part_pm_per_V": 0.14, "kinetic_energy": "72% on Be and 25% on Si"}]}, "r_pm_per_V": {"r41": 0.31, "r63": 0.17}, "electrons_parts_pm_per_V": {"r41": 0.07, "r63": 0.08}, "ions_parts_pm_per_V": {"r41": 0.24, "r63": 0.08}, "refractive_indices_for_light_polarised": {"across c": 2.764, "along c": 2.909}}, "structure": {"cell": {"a": 5.312, "c": 11.176}, "sites": [["Cu", "4d", 0, 0.5, 0.25], ["Be", "2a", 0, 0, 0], ["Si", "2b", 0, 0, 0.5], ["Se", "8i", 0.247, 0.247, 0.1187]], "relaxed_in": "r²SCAN", "starting_structure": "a calculated one, made by putting other elements into a structure from the Materials Project or the Crystallography Open Database and relaxing it with the learned potential PET-OMat"}, "ground_state": {"method": "r²SCAN", "program": "dft", "energy_above_hull_meV_per_atom": 37, "magnetic_order": "none"}, "notes_on_the_results": {"notes": ["The electrons' response keeps r²SCAN's own gap, which is about 1.0 eV on its k-mesh, though a mesh can miss the band edges. The cell is clamped, as above its acoustic resonances, so the part that a piezoelectric strain adds is left out.", "The product n³r is largest for about the same light and field as r.", "The ratio of n³r to the clamped permittivity along the field is largest for about the same light and field as r.", "The structure was relaxed with older ones. The vibrations and the Born charges have the older ones too."]}, "run_times": {"this_property": ["r²SCAN DFPT Γ-point phonons, permittivity and Born charges with their ground state (8 atoms, 147 k-points, 9×9×9 k-mesh for the density and further k-points of its own for the field's response): 55 s on 16 vCPUs (AMD EPYC).", "r²SCAN DFPT Raman tensors and χ⁽²⁾ with their ground state (8 atoms, 5×5×5 k-mesh, further k-points of its own for the field's response): 13 min on 16 vCPUs (Intel Xeon).", "Together these used 3.8 vCPU-hours."]}}